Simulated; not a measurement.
{"formula": "NaSr2NpO6", "space_group": "P2_1/c", "property": "Mössbauer parameters", "of": {"nucleus": "237Np"}, "method": {"name": "r²SCAN", "program": "dft", "known_error": "In our tests its isomer shifts missed 6 measured ones by 6 mm/s on average, of a range of 92."}, "notes": ["The parameters are for atoms at rest. They are calculated with harder PAW data than usual. Velocities are for the γ ray of 59.54 keV. The coupling is eQVzz, for the ground level's tabulated quadrupole moment Q of +3886 mb (Stone, IAEA, INDC(NDS)-0833, 2021).", "The isomer shift is against NpAl₂, from the density at the nucleus by a straight line that is fitted to the measured shifts of 6 sites. So few sites, of which only one is in a metal, make the known error itself unsure. The one of Np(VI) was missed by 16 mm/s when it was left out of the fit. We haven't compared this nucleus's calculated couplings with measured ones.", "Spin–orbit coupling is left out, which can move the gradients at and beside Np. In our tests it moved some heavy elements' by next to nothing, and Bi's in Bi₂Se₃ by over half.", "The remaining notes are on the crystal's structure and ground state.", "Where empty 5f levels set the gap, that in r²SCAN can be far narrower than a hybrid functional's, and we haven't tested it against measurement.", "With spin–orbit coupling a gap in r²SCAN is usually too narrow, so it needn't be nearer the real one than the gap without."], "structure": {"cell": {"a": 5.881, "b": 6.076, "c": 10.112, "beta": 124.62}, "sites": [["Na", "2a", 0, 0, 0], ["Sr", "4e", 0.2301, 0.0536, 0.7455], ["Np", "2d", 0.5, 0, 0.5], ["O", "4e", 0.1769, 0.1815, 0.4544], ["O", "4e", 0.2596, 0.7289, 0.4368], ["O", "4e", 0.3766, 0.0447, 0.2719]], "relaxed_in": "r²SCAN", "starting_structure": "a calculated one from the Alexandria database"}, "values": {"sites": {"Np": {"isomer_shift_mm_per_s": -85, "quadrupole_coupling_mm_per_s": -18.13, "Vzz_1e21_V_per_m2": -9.27, "asymmetry": 0.64, "Vzz_axis": "at 86° to its shortest bond (to O)"}}}, "ground_state": {"method": "r²SCAN", "program": "dft", "energy_above_hull_meV_per_atom": 0, "magnetic_order": "none"}, "run_times": {"this_property": ["r²SCAN single point with electric field gradients (20 atoms, 140 k-points, 800 eV cutoff): 56 s on 16 vCPUs (Intel Xeon)."]}}